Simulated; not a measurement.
{"formula": "YSc2In", "space_group": "I-4m2", "property": "orbital make-up of the electronic states", "method": {"name": "r²SCAN, with Löwdin's projections of the states", "program": "our DFT code", "known_error": "In our tests on 61 crystals, our DFT code and VASP agreed within 0.05 eV on a centre and 1 point on a share nine times in ten, but another choice of orbitals often changes a share by 10 to 60% of itself, and typically moves a centre by 0.1 eV, or by 0.3 for an early metal's d and 0.7 for a metal's p."}, "notes": ["Our DFT code projects the states on free atoms' orbitals, made orthogonal by Löwdin's method, and our own script averages over energy, so counts and shares are approximate.", "A shell's centre is the mean energy of the middle 80% of its filled states, over all its element's atoms, and its marks are the means around their 10% and 90% points. Its count includes its share of the bonds, so a formally empty shell has one too.", "Energies are from the Fermi level, and states are counted down to −17 eV. A shell may have gaps between its marks, so its centre is a mean and needn't be a level. Weight in a distant band can pull a mark far out, and the centre too.", "Densities of states are of both spins, and are converged to about 5%, except beside narrow peaks and in dips. Those at the Fermi level are averaged over about 0.1 eV, so beside a steep edge they take in its tail.", "The rest of the states lies in shells that aren't named, such as most elements' outer s, or in no orbital, as between the atoms. Most metals' empty p shells aren't projected on, so their neighbours' counts and shares take in part of that weight.", "The d shells of Y and Sc are wide enough to take in part of the neighbours' states, so their weight in the filled states and at the Fermi level can be too high.", "These states are calculated without spin–orbit coupling, which would split In 5p.", "The remaining notes are on the crystal's structure and ground state.", "r²SCAN can give a metal moments that are too large, or that the real one lacks, and can choose the wrong order."], "values": {"filled_shells": {"Y 4d": {"electrons_per_atom": 2.3, "centre_eV": -1.23, "lower_mark_eV": -3.8, "upper_mark_eV": -0.3}, "Sc 3d": {"electrons_per_atom": 1.8, "centre_eV": -0.9, "lower_mark_eV": -2.9, "upper_mark_eV": -0.2}, "In 5s": {"electrons_per_atom": 1.2, "centre_eV": -5.75, "lower_mark_eV": -6.5, "upper_mark_eV": -3.8}, "In 5p": {"electrons_per_atom": 2.7, "centre_eV": -1.82, "lower_mark_eV": -3.3, "upper_mark_eV": -0.6}}, "states_at_the_fermi_level_per_eV_per_atom": 0.47, "mean_states_per_eV_per_atom_in_ranges_from_the_fermi_level": {"−1.5 to 0 eV": 1.0, "−0.3 to 0 eV": 1.0, "0 to 0.3 eV": 0.57, "0 to 1.5 eV": 1.0}, "shares_at_the_fermi_level_percent": {"Sc 3d": 56, "Y 4d": 22, "In 5p": 12, "the rest": 10}, "states_at_the_fermi_level_per_eV_per_atom_of_its_element": {"Y 4d": 0.43, "Sc 3d": 0.53, "In 5s": 0.008, "In 5p": 0.22}}, "structure": {"cell": {"a": 4.624, "c": 9.42}, "sites": [["Y", "2a", 0, 0, 0], ["Sc", "2b", 0, 0, 0.5], ["Sc", "2c", 0, 0.5, 0.25], ["In", "2d", 0, 0.5, 0.75]], "relaxed_in": "r²SCAN", "starting_structure": "a calculated one from the Alexandria database"}, "ground_state": {"method": "r²SCAN", "program": "our DFT code", "energy_above_hull_meV_per_atom": 79, "magnetic_order": "ferromagnetic"}, "notes_on_the_results": {"notes": ["Within 1.5 eV of the Fermi level the density of states, per eV and atom and averaged over about 0.1 eV, is highest (1.55) at −0.30 eV. It stays above half of that from −1.28 to −0.12 eV. Within 1.5 eV of the Fermi level it is lowest (0.43) at +0.05 eV."]}, "run_times": {"this_property": ["Our DFT code, r²SCAN single point with density of states (4 atoms, 9×9×9 k-mesh, 16×16×16 k-mesh for the density of states, spin-polarised): 62 s on 16 vCPUs (Intel Xeon)."]}}